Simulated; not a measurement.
{"material": "CoSi2", "structure_type": "fluorite", "space_group": "Fm-3m (225)", "method": "Plane-wave PAW DFT, on a perfect, fully ordered crystal. r²SCAN, PBEsol and RPBE each relaxed it at 0 K within its space group, and searched its primitive cell for a lower electronic or magnetic state. Each keeps its own lattice. The main method is r²SCAN, whose lattice and moments any further method takes, with no such search. Spin–orbit coupling is left out unless it's named. The linearised Boltzmann equation was solved with harmonic phonons and their couplings from density-functional perturbation theory. It leaves out thermal expansion, anharmonicity, defects, and scattering by other electrons or by spins. A mean resistivity is that of the mean conductivity. A mean free path is the Fermi surface's ρλ over the resistivity, unless it's weighted by the current.", "lab_check": "This method missed its lab check. At room temperature the main method differed from the measured phonon-limited resistivities of 10 compounds by a factor of 1.6 on average (7 too low). Studies of one compound can differ by 70%. It differed from 16 less certain values, most of which include defects' resistance, by a factor of 1.9 on average (15 too low).", "conventional_cell_by_method": {"r²SCAN": {"a_A": 5.3155}, "PBEsol": {"a_A": 5.3124}, "RPBE": {"a_A": 5.3908}}, "primitive_cell_in_r²SCAN": {"vectors_A": [[0.0, 2.6578, 2.6578], [2.6578, 0.0, 2.6578], [2.6578, 2.6578, 0.0]], "fractional_sites": [["Co", 0.0, 0.0, 0.0], ["Si", 0.25, 0.25, 0.25], ["Si", 0.75, 0.75, 0.75]]}, "by_method": {"r²SCAN": {"resistivity_uohm_cm": {"295 K": 8.76, "373 K": 11.7, "673 K": 22.6}, "at_295_K": {"mean_free_path_nm": 10.7, "current_weighted_mean_free_path_nm": 11.3}, "on_the_0_K_Fermi_surface": {"electron_phonon_coupling": 0.388, "transport_coupling": 0.373, "log_mean_phonon_meV": 27.4, "squared_plasma_energy_eV2": 43.0}}, "PBEsol": {"resistivity_uohm_cm": {"295 K": 8.92, "373 K": 11.9, "673 K": 22.8}, "at_295_K": {"mean_free_path_nm": 10.3, "current_weighted_mean_free_path_nm": 11.0}, "on_the_0_K_Fermi_surface": {"electron_phonon_coupling": 0.381, "transport_coupling": 0.365, "log_mean_phonon_meV": 26.4, "squared_plasma_energy_eV2": 41.8}}, "RPBE": {"resistivity_uohm_cm": {"295 K": 10.5, "373 K": 13.9, "673 K": 26.5}, "at_295_K": {"mean_free_path_nm": 9.04, "current_weighted_mean_free_path_nm": 9.61}, "on_the_0_K_Fermi_surface": {"electron_phonon_coupling": 0.412, "transport_coupling": 0.395, "log_mean_phonon_meV": 24.6, "squared_plasma_energy_eV2": 39.0}}}, "mean_resistivity_at_295_K": {"range_across_methods_as_percent_of_their_mean": 18.0, "over_copper's_in_the_same_functional": {"r²SCAN": 5.28, "PBEsol": 5.5, "RPBE": 5.62}}, "convergence_in_r²SCAN_at_295_K": {"meshes": {"electrons": [20, 20, 20], "phonons": [5, 5, 5], "scattering": [20, 20, 20]}, "compared_with": {"electrons": [28, 28, 28], "phonons": [7, 7, 7], "scattering": [28, 28, 28]}, "largest_change_of_the_resistivity_along_an_axis_percent": 0.1}, "run_times": ["r²SCAN relaxation of the crystal, with a search for lower electronic states, in the DFT code (3 atoms): 21 s on 16 vCPUs (AMD EPYC).", "PBEsol relaxation of the crystal, with a search for lower electronic states, in the DFT code (3 atoms): 14 s on 32 vCPUs (AMD EPYC).", "RPBE relaxation of the crystal, with a search for lower electronic states, in the DFT code (3 atoms): 13 s on 32 vCPUs (AMD EPYC).", "r²SCAN phonons and phonon-limited resistivity, in the DFT code, 3 runs (3 atoms): 241 to 1,103 s each on 32 vCPUs (AMD EPYC).", "PBEsol phonons and phonon-limited resistivity, in the DFT code, 2 runs (3 atoms): 123 to 144 s each on 32 vCPUs (AMD EPYC).", "RPBE phonons and phonon-limited resistivity, in the DFT code, 2 runs (3 atoms): 131 to 176 s each on 32 vCPUs (AMD EPYC)."]}